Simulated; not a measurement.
{"series": "Binding of HS⁻, to give M(II) with 1 × sulfide, at a net charge of +1", "what_changes": "the element M", "about": "These values are gathered from the members' own records, and the series may have further members that aren't given here. A pair of members is compared in the methods that have both. The methods disagree on it if two put it in opposite orders, each by more than any stated margin, and it's otherwise too close to tell if one is within that margin. Signs are counted likewise. A percentage is null where the mean size is within the margin. Agreement between methods doesn't show that they're right.", "quantities": [{"quantity": "log₁₀ K of binding, with 12 outer waters", "methods_and_checks": ["Single points in def2-TZVPD and SMD water, with any CCSD(T) in a local approximation (DLPNO) and near its basis limit, on B3LYP-D4's structures and vibrations of the lowest forms that a learned potential proposed, at 25 °C. Any CCSD(T) has ωB97M-V's outer waters. All methods share their arrangements, which scatter by about 6 kJ/mol a solute, so small differences between members may be chance. Against 553 binding constants that were measured, or follow from measured constants, ωB97M-V's values with 12 outer waters were 2.5 powers of ten off on average (50% of their mean size), with a mean error of +1.8. The other methods' average misses were: PBE0-D3(BJ) 3.3, r²SCAN-D4 2.9, CCSD(T) 2.5 (on 131). Between like-charged cases that differ only in the ion or the ligand, the 2741 changes were off by 67% of their measured mean size, and 92% of the 1754 of a power of ten or more had the right sign. Within one oxidation state, the 2708 changes were off by 67% of their measured mean size, and 92% of the 1736 of a power of ten or more had the right sign. The check of ωB97M-V, whose marks were 2 powers of ten, 50% and 85%, was missed."], "members": [{"member": "Ni", "note": "[Ni(H₂O)₆]²⁺ + HS⁻ ⇌ [Ni(HS)(H₂O)₅]⁺ + H₂O.", "ωB97M-V": 4.6, "PBE0-D3(BJ)": 5.5, "r²SCAN-D4": 5.0}, {"member": "Cu", "note": "[Cu(H₂O)₆]²⁺ + HS⁻ ⇌ [Cu(HS)(H₂O)₄]⁺ + 2 H₂O.", "ωB97M-V": 7.2, "PBE0-D3(BJ)": 9.2, "r²SCAN-D4": 9.3}, {"member": "Zn", "note": "[Zn(H₂O)₆]²⁺ + HS⁻ ⇌ [Zn(HS)(H₂O)₄]⁺ + 2 H₂O.", "ωB97M-V": 5.9, "PBE0-D3(BJ)": 7.6, "r²SCAN-D4": 5.8, "CCSD(T)": 8.1}], "agreement": {"margin": 0.5, "all methods": {"on_each_member's_sign": {"agree": 3, "disagree": 0}, "on_each_pair's_order": {"agree": 3, "disagree": 0}}, "PBE0-D3(BJ) against ωB97M-V": {"on_each_member's_sign": {"agree": 3, "disagree": 0}, "on_each_pair's_order": {"agree": 3, "disagree": 0}, "mean_difference": 1.53, "mean_absolute_difference_as_percent_of_the_mean_size": 26.0, "mean_absolute_difference_in_changes_between_members_as_percent_of_their_mean_size": 42.3}, "r²SCAN-D4 against ωB97M-V": {"on_each_member's_sign": {"agree": 3, "disagree": 0}, "on_each_pair's_order": {"agree": 3, "disagree": 0}, "mean_difference": 0.8, "mean_absolute_difference_as_percent_of_the_mean_size": 14.7, "mean_absolute_difference_in_changes_between_members_as_percent_of_their_mean_size": 84.6}}}, {"quantity": "log₁₀ K of binding, with no outer waters", "methods_and_checks": ["Single points in def2-TZVPD and SMD water, with any CCSD(T) in a local approximation (DLPNO) and near its basis limit, on B3LYP-D4's structures and vibrations of the lowest forms that a learned potential proposed, at 25 °C. Each species' form was chosen by ωB97M-V, allowing for outer waters, and so needn't be its lowest without them, or in another method. Against 553 binding constants that were measured, or follow from measured constants, ωB97M-V's values with no outer waters were 9.3 powers of ten off on average (185% of their mean size), with a mean error of +9.3. The other methods' average misses were: PBE0-D3(BJ) 10.0, r²SCAN-D4 10.1, LC-ωPBE-D3(BJ) 10.4, CCSD(T) 9.1 (on 188). Between like-charged cases that differ only in the ion or the ligand, the 2741 changes were off by 121% of their measured mean size, and 93% of the 1754 of a power of ten or more had the right sign. Within one oxidation state, the 2708 changes were off by 120% of their measured mean size, and 93% of the 1736 of a power of ten or more had the right sign. The check of ωB97M-V, whose marks were 2 powers of ten, 50% and 85%, was missed."], "members": [{"member": "Ni", "note": "[Ni(H₂O)₆]²⁺ + HS⁻ ⇌ [Ni(HS)(H₂O)₅]⁺ + H₂O.", "ωB97M-V": 10.6, "PBE0-D3(BJ)": 11.9, "r²SCAN-D4": 12.0, "LC-ωPBE-D3(BJ)": 12.6}, {"member": "Cu", "note": "[Cu(H₂O)₆]²⁺ + HS⁻ ⇌ [Cu(HS)(H₂O)₄]⁺ + 2 H₂O.", "ωB97M-V": 16.1, "PBE0-D3(BJ)": 18.0, "r²SCAN-D4": 19.1, "LC-ωPBE-D3(BJ)": 19.7}, {"member": "Zn", "note": "[Zn(H₂O)₆]²⁺ + HS⁻ ⇌ [Zn(HS)(H₂O)₄]⁺ + 2 H₂O.", "ωB97M-V": 12.9, "PBE0-D3(BJ)": 14.4, "r²SCAN-D4": 13.1, "LC-ωPBE-D3(BJ)": 15.2, "CCSD(T)": 15.2}], "agreement": {"margin": 0.5, "all methods": {"on_each_member's_sign": {"agree": 3, "disagree": 0}, "on_each_pair's_order": {"agree": 3, "disagree": 0}}, "PBE0-D3(BJ) against ωB97M-V": {"on_each_member's_sign": {"agree": 3, "disagree": 0}, "on_each_pair's_order": {"agree": 3, "disagree": 0}, "mean_difference": 1.57, "mean_absolute_difference_as_percent_of_the_mean_size": 11.9, "mean_absolute_difference_in_changes_between_members_as_percent_of_their_mean_size": 10.9}, "r²SCAN-D4 against ωB97M-V": {"on_each_member's_sign": {"agree": 3, "disagree": 0}, "on_each_pair's_order": {"agree": 3, "disagree": 0}, "mean_difference": 1.53, "mean_absolute_difference_as_percent_of_the_mean_size": 11.6, "mean_absolute_difference_in_changes_between_members_as_percent_of_their_mean_size": 50.9}, "LC-ωPBE-D3(BJ) against ωB97M-V": {"on_each_member's_sign": {"agree": 3, "disagree": 0}, "on_each_pair's_order": {"agree": 3, "disagree": 0}, "mean_difference": 2.63, "mean_absolute_difference_as_percent_of_the_mean_size": 19.9, "mean_absolute_difference_in_changes_between_members_as_percent_of_their_mean_size": 29.1}}}, {"quantity": "the product's shortest bond from the centre to that ligand, in Å", "methods_and_checks": ["B3LYP-D4 in C-PCM water, with no outer waters. Each species' form was chosen by ωB97M-V, allowing for outer waters, and so needn't be its lowest without them, or in another method."], "members": [{"member": "Ni", "note": "In [Ni(HS)(H₂O)₅]⁺.", "B3LYP-D4": 2.379}, {"member": "Cu", "note": "In [Cu(HS)(H₂O)₄]⁺.", "B3LYP-D4": 2.293}, {"member": "Zn", "note": "In [Zn(HS)(H₂O)₄]⁺.", "B3LYP-D4": 2.279}]}]}